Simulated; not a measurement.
{"formula": "RbFeS2", "space_group": "C2/c", "property": "effective masses", "method": {"name": "r²SCAN+rVV10 without spin–orbit coupling or phonons, as the bare bands' conductivity masses, averaged over each edge's carriers at 300 K", "program": "The DFT code and BoltzTraP2 26.3.1", "known_error": "We have no test on magnets or on bands as narrow as its electrons', whose masses depend strongly on the functional, and whose real carriers often hop as small polarons."}, "notes": ["A carrier's mass is the harmonic mean over directions.", "The distance to the next band is the least at one k-point, among the states within 0.1 eV of the edge.", "The moments are held in their order, which a real crystal may have lost at 300 K. Another order, even of nearly the same energy, can halve or double a heavy mass.", "Coordinates of k are in the reciprocal axes of the conventional cell.", "The remaining notes are on the crystal's structure and ground state.", "Without a U, the gap in r²SCAN+rVV10 of a compound with moments on an open d shell can be several times too narrow.", "r²SCAN+rVV10 can choose the wrong magnetic order, or give one to a crystal that really has none."], "caution": "Some of these results are doubtful; see the notes after them.", "structure": {"cell": {"a": 7.14, "b": 11.604, "c": 5.44, "beta": 112.36}, "sites": [["Rb", "4e", 0, 0.1442, 0.25], ["Fe", "4e", 0, 0.5026, 0.25], ["S", "8f", 0.191, 0.3935, 0.0997]], "relaxed_in": "r²SCAN+rVV10", "starting_structure": "a calculated one from the Materials Project"}, "values": {"electron_mass_mₑ": 4.7, "electron_masses_by_direction_mₑ": {"at 3° from c": 2.1, "at 3° from the normal to the bc plane": 8.9, "along b": 21}, "electron_density_of_states_mass_mₑ": 5.3, "effective_density_of_conduction_states_at_300_K_per_cm3": 3.1e+20, "conduction_bottom_at": "zone-boundary point k = (0, 1, 0)", "distance_to_the_next_conduction_band_of_its_spin_eV": 0.05, "hole_mass_mₑ": 1.3, "hole_masses_by_direction_mₑ": {"at 13° from c": 0.75, "along b": 1.4, "at 13° from the normal to the bc plane": 5.5}, "hole_density_of_states_mass_mₑ": 2.1, "effective_density_of_valence_states_at_300_K_per_cm3": 7.6e+19, "valence_top_at": "zone-boundary point k = (0, 0, 0.5)", "distance_to_the_next_valence_band_of_its_spin_eV": 0.2}, "ground_state": {"method": "r²SCAN+rVV10", "program": "dft", "energy_above_hull_meV_per_atom": 0, "magnetic_order": "antiferromagnetic"}, "notes_on_the_results": {"notes": ["The gap of these bands, 1.26 eV, is well under HSE06's, 2.49, but HSE06 can overstate the gaps of such compounds, so either may be the nearer."]}, "run_times": {"this_property": ["r²SCAN+rVV10 single point with band energies, 6 runs (8 atoms, 192 k-points, spin-polarised): from 15 s (bands at 1 k-point) to 46 s (bands at 320 k-points) on 16 vCPUs (AMD EPYC), summing to 3.1 min.", "BoltzTraP2, band interpolation and Boltzmann transport (8 atoms, 12 bands, 583 irreducible k-points): 10 s on 4 vCPUs (AMD EPYC).", "Together these used 51 vCPU-minutes."]}}